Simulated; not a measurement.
{"formula": "C6H13Cl2Fe2NO11", "space_group": "Cc", "property": "magnetocrystalline anisotropy and orbital moments", "method": {"name": "r²SCAN with spin–orbit coupling, in the projected form, by second variation, without the spins' canting", "program": "dft", "known_error": "On insulators with first-row d³ or high-spin d⁵ ions in our tests, it missed the measured anisotropy by up to 0.35 meV per magnetic atom. On eight of those in the DFT code, second variation missed by up to 0.13 meV, which was half of that crystal's measured value, and gave the wrong sign for one with a tiny anisotropy. r²SCAN has no unique form for spins that can tilt. On 60 random magnets with small cells, in the DFT code but with older PAW data and coarser k-meshes, the spin–orbit part in its multicollinear form, which we trust less, differed from the projected form's by a median of 21%, and had the other sign for 6."}, "notes": ["The anisotropy is for 0 K, and includes the dipolar energy. We haven't tested the orbital moments against measurements.", "The remaining notes are on the crystal's structure and ground state.", "In our tests on oxides, the gap in r²SCAN with a U missed measured ones by 0.5 eV on average, and was about as often too wide as too narrow.", "r²SCAN+U+rVV10 can choose the wrong magnetic order, or give one to a crystal that really has none."], "caution": "Some of these results are doubtful; see the notes after them.", "structure": {"cell": {"a": 9.024, "b": 14.482, "c": 12.971, "beta": 113}, "sites": [["N", "4a", 0.0027, 0.1112, 0.0004], ["H", "4a", 0.0353, 0.2426, 0.9464], ["H", "4a", -0.0108, 0.0725, 0.9306], ["H", "4a", 0.072, 0.0583, 0.3749], ["H", "4a", 0.1231, 0.1113, 0.0513], ["H", "4a", 0.161, 0.4273, 0.5591], ["H", "4a", 0.1924, 0.323, 0.4045], ["H", "4a", 0.2424, 0.2194, 0.3548], ["H", "4a", 0.2796, 0.3262, 0.3034], ["H", "4a", 0.3285, 0.5516, 0.5856], ["H", "4a", 0.389, 0.4217, 0.8404], ["H", "4a", 0.4469, 0.2588, 0.5464], ["H", "4a", 0.4403, 0.4223, 0.5416], ["H", "4a", 0.3909, 0.4873, 0.6931], ["Fe", "4a", 0.0325, 0.2988, 0.6205], ["Fe", "4a", 0.4083, 0.0395, 0.8999], ["C", "4a", 0.0589, 0.4296, 0.7912], ["C", "4a", 0.1655, 0.1677, 0.7912], ["C", "4a", 0.2804, 0.2906, 0.3778], ["C", "4a", 0.2905, 0.1833, 0.7399], ["C", "4a", 0.3783, 0.0847, 0.2238], ["C", "4a", 0.4462, 0.2916, 0.4706], ["O", "4a", 0.0374, 0.2124, 0.7512], ["O", "4a", 0.0615, 0.3902, 0.5222], ["O", "4a", 0.098, 0.4788, 0.8774], ["O", "4a", 0.1526, 0.3908, 0.755], ["O", "4a", 0.202, 0.1101, 0.8698], ["O", "4a", 0.255, 0.2424, 0.6627], ["O", "4a", 0.2837, 0.0419, 0.2553], ["O", "4a", 0.3356, 0.4881, 0.6107], ["O", "4a", 0.3401, 0.1392, 0.1416], ["O", "4a", 0.4153, 0.1359, 0.7794], ["O", "4a", 0.4649, 0.4668, 0.8345], ["Cl", "4a", 0.344, 0.065, 0.5079], ["Cl", "4a", 0.3815, 0.307, 0.9923]], "relaxed_in": "r²SCAN+U+rVV10 (U = 2.5 eV on Fe)", "starting_structure": "a measured one from the Crystallography Open Database"}, "values": {"anisotropy_constant_MJ_per_m3": 0.052, "anisotropy_energy_meV_per_magnetic_atom": 0.063, "easy_axis": "[1 0 0.23]", "hard_axis": "b", "direction_is_clear_of_the_known_error": false, "orbital_moments_μB": {"spins along [1 0 0.23]": {"Fe1": 0.019, "Fe2": 0.02, "Cl1": 0.005, "Cl2": 0.004}, "spins along [0.10 0 1]": {"Fe1": 0.019, "Fe2": 0.018, "Cl1": 0.003, "Cl2": 0.004}}}, "ground_state": {"method": "r²SCAN+U+rVV10", "program": "dft", "energy_above_hull_meV_per_atom": 101, "magnetic_order": "ferrimagnetic"}, "notes_on_the_results": {"notes": ["In the calculated order, spins are opposed in all of the Fe1–Fe2 pairs at 3.52 Å. An element's sites are numbered as they come in the structure. The real crystal's pattern can be another.", "Spin–orbit coupling is added to the collinear state by second variation. In r²SCAN the spin moments within atomic spheres are Fe1 3.82, Fe2 −3.83, O1 0.04, O3 −0.06, O4 0.04, O5 −0.06, O6 0.07, O7 −0.04, O9 0.06, O10 −0.05, Cl1 −0.14, Cl2 0.14 μB. This calculation leaves out the U, so its moments and gap differ from the ground state's. Without spin–orbit coupling, and on a rough k-mesh, the gap is about 2.0 eV.", "The easiest direction comes out as [1 0 0.23]. Spins along [0.10 0 1] cost 0.063 meV per magnetic atom more, and along b, the hardest, 0.071. The barrier between the first two is K = 0.052 MJ/m³. In our tests on insulators semilocal functionals have missed by as much as this K, so which direction is easiest is in some doubt.", "In meV per magnetic atom, the energy along [0.10 0 1] less that along [1 0 0.23] is made of +0.048 from spin–orbit coupling in second variation and +0.015 from the dipolar fields between the atoms (without a sample's shape). Half the change in each element's spin–orbit energy is N +0.000, H +0.000, Fe +0.023, C +0.000, O −0.006, Cl +0.031. That splits what two elements cause together equally between them, and would add up to the first part if second order were exact.", "Orbital moments are means over a site's atoms, projected on orthogonalised (Löwdin) atomic orbitals, in second variation, and positive where parallel to the atom's spin.", "The dipolar part is summed over the spin density of the run without spin–orbit coupling. It leaves out each atom's field on itself, taking an atom to be all the points that lie nearest to it.", "In its projected form, r²SCAN sees the spin density only along the direction that is being tested, so a tilt of the spins away from that direction has no exchange field. Symmetry lets the spins cant when they lie along some of these directions. The projected form leaves out the energy of that canting, which can exceed the whole anisotropy, and reverse its sign. Second variation in the multicollinear form, which includes canting but can also give an ion a false anisotropy, above all one of spin ½, would make the whole energy along [0.10 0 1] less that along [1 0 0.23] +0.062 meV per magnetic atom, in place of +0.063.", "The finest k-mesh has 96 points, with a smearing of 0.05 eV. The directions are compared by their free energies at that smearing. The PAW data and the cutoff, of 594 eV, are the defaults of the DFT code.", "The remaining notes are on the crystal's structure and ground state.", "Its opposed Fe moments are equal, as in an antiferromagnet, and it counts as ferrimagnetic only because no symmetry relates their sites."]}, "run_times": {"this_property": ["r²SCAN single point (70 atoms, 12 k-points, spin-polarised): 97 s on 8 vCPUs (Intel Xeon).", "NumPy and SciPy, dipolar sum over the spin density: 2.9 min on 8 vCPUs (Intel Xeon).", "r²SCAN single point with force-theorem magnetic anisotropy, continued from the converged state, 3 runs (70 atoms, 12 k-points, spin-polarised): from 4.0 min to 13 min (96-point k-mesh for the non-self-consistent bands) on 8 vCPUs (Intel Xeon), summing to 29 min.", "Together these used 4.5 vCPU-hours."]}}